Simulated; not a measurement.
{"formula": "Cs3BiPu2Te6", "space_group": "C2/m", "property": "electric field gradients and quadrupole couplings", "method": {"name": "r²SCAN+rVV10", "program": "dft", "known_error": "In our tests on 74 crystals, none a known magnet or with a U, 83 quadrupole couplings lay typically 10% from the measured ones, but small ones can be far off, and in four salts with nearly degenerate d orbitals Fe's Mössbauer splittings were mostly 1.6 to 3 times too large."}, "notes": ["The gradients are for atoms at rest. Vzz is the tensor's principal value of largest size. A coupling is the size of eQVzz/h, for the isotope's tabulated quadrupole moment Q (Stone, IAEA, INDC(NDS)-0833, 2021, and for Bi arXiv:2503.19488). A site's number counts its element's sites in the structure's order. The gradients are calculated with harder PAW data than usual, which can change the gradients at elements other than Bi by about a tenth.", "Spin–orbit coupling is left out, which can move the gradients at and beside Bi, Pu and Te. In our tests it moved some heavy elements' by next to nothing, and Bi's in Bi₂Se₃ by over half.", "The gradients are those of the magnetic state, whose order, uneven filling of the orbitals or slight distortion can give a site a gradient or an asymmetry that the structure's symmetry forbids. Where it makes a site's atoms differ, the largest is given. An NQR line leaves out the hyperfine field of that order, which would split it.", "The remaining notes are on the crystal's structure and ground state.", "A partly filled 5f shell has several states in r²SCAN, and a calculation can end in one that is up to 0.1 eV per atom above the lowest, with another gap and another ranking of the magnetic orders.", "With moments on an open 5f shell, the gap in r²SCAN+rVV10 was typically one to two thirds of HSE06's in our tests, both without spin–orbit coupling, which may narrow them.", "With spin–orbit coupling a gap in r²SCAN+rVV10 is usually too narrow, so it needn't be nearer the real one than the gap without.", "r²SCAN+rVV10 can choose the wrong magnetic order, or give one to a crystal that really has none."], "caution": "The crystal's structure or ground state is in some doubt; see the notes after the results.", "structure": {"cell": {"a": 8.052, "b": 13.821, "c": 9.199, "beta": 106.87}, "sites": [["Cs", "2a", 0, 0, 0], ["Cs", "4g", 0, 0.3338, 0], ["Bi", "2d", 0, 0.5, 0.5], ["Pu", "4h", 0, 0.1669, 0.5], ["Te", "4i", 0.2319, 0, 0.6926], ["Te", "8j", 0.2308, 0.333, 0.6937]], "relaxed_in": "r²SCAN+rVV10", "starting_structure": "a calculated one from the Alexandria database"}, "values": {"sites": {"Cs1": {"Vzz_1e21_V_per_m2": -9.29, "asymmetry": 0.1, "isotope": "133Cs", "quadrupole_coupling_size_MHz": 0.771, "highest_NQR_line_MHz": 0.165}, "Cs2": {"Vzz_1e21_V_per_m2": -9.35, "asymmetry": 0.1, "isotope": "133Cs", "quadrupole_coupling_size_MHz": 0.775, "highest_NQR_line_MHz": 0.166}, "Bi": {"Vzz_1e21_V_per_m2": -9.04, "asymmetry": 0.11, "Vzz_axis": "at 57° to its shortest bond (to Te)", "isotope": "209Bi", "quadrupole_coupling_size_MHz": 92.2, "highest_NQR_line_MHz": 15.4}, "Pu": {"Vzz_1e21_V_per_m2": null}, "Te1": {"Vzz_1e21_V_per_m2": 20.3, "asymmetry": 0.03}, "Te2": {"Vzz_1e21_V_per_m2": 22.3, "asymmetry": 0.21}}}, "ground_state": {"method": "r²SCAN+rVV10", "program": "dft", "energy_above_hull_meV_per_atom": 4, "magnetic_order": "antiferromagnetic"}, "notes_on_the_results": {"notes": ["In 10²¹ V/m², Vzz comes out as +8.52 (asymmetry 0.27) at Pu. That isn't given as a value, since the f shell may be partly filled, and this calculation can't be relied on for which of its orbitals are filled.", "By Löwdin's projections, Bi's p orbital along the axis of Vzz holds 0.84 electrons, and the two across it 0.79 each on average. These counts move charge from anions to cations, so they compare only between sites with like neighbours, and to about 0.03 electron. In our tests an imbalance of under 0.2 electron followed the gradient poorly.", "The remaining notes are on the crystal's structure and ground state.", "The ground state's moments on plutonium are the spins alone, without the orbital moments that spin–orbit coupling brings. The real moments on plutonium, and their order, may be quite different, or they may vanish.", "In its magnetic order, a distortion strains the crystal by up to 0.3%, which is averaged out in the structure that is given.", "The ground state's band edges weren't searched for again with spin–orbit coupling, so its gap with that may be too wide."]}, "run_times": {"this_property": ["r²SCAN+rVV10 single point with electric field gradients (24 atoms, 48 k-points, spin-polarised, 800 eV cutoff): 28 min on 32 vCPUs (Intel Xeon).", "r²SCAN+rVV10 single point (24 atoms, 48 k-points, spin-polarised): 31 min on 32 vCPUs (Intel Xeon).", "Together these used 31 vCPU-hours."]}}